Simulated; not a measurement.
{"material": "amorphous SiO₂/largely crystalline HfO₂ with an oxide layer of 75% Lu and 25% Nb", "family": "dipole layers between amorphous silica and largely crystalline hafnia", "design": {"dopant": "Lu", "codopant": "Nb", "share": 25}, "added_cations_1e14_per_cm2": {"Lu": 5.44, "Nb": 1.81}, "method": "Learned potentials made this structure. NEP89 quenched the two films, and PET-MAD relaxed them, and then, with every mass set to 25 u, melted the middle of the stack at 5000 K, held it at 3200 K for 4.5 ps, cooled it to 1400 K in 9 ps and then to 100 K, and relaxed it. r²SCAN at 500 eV (PAW, Γ point, dipole correction) then relaxed it for up to 12 steps, towards 0.12 eV/Å. Atoms tagged 0 stayed where the potentials put them, and those tagged 2 moved as one body. The undoped stacks' and crystalline oxides' values were calculated beforehand in the DFT code, with the same PAW files. A threshold shift is the vacuum step of a blank, which is the same stack with a layer of HfO₂, less this stack's.", "check_against_measurements": "This method missed its check: for six elements, differences between mean shifts were 0.32 V off, where 0.25 was allowed and predicting no change gives 0.44. That supports a large change's direction, and not its size. The other quantities are unchecked. No measured shift was compared for Lu. No measured shift was compared for Nb.", "limits": "There is no silicon channel, gate metal or fixed charge, and the layer was put at the interface by hand. The potentials have no explicit long-range electrostatics. PET-MAD's energies favour large dipoles more than r²SCAN's do, so it probably exaggerates differences between layers. The slab's free faces can set its gap. The melt's height is fixed by an assumed volume for each oxide, which the added thickness mostly repeats.", "note": "This is one small glass. Its step scatters from glass to glass by 0.6 to 1.2 V, depending on the layer, so only the mean of many is a prediction. A state's shares are as the DFT code divides it among the atoms, and another division would give other shares.", "zero_of_the_shifts": "The blank only adds HfO₂ to HfO₂, which should shift nothing, yet its vacuum step lies 0.26 ± 0.05 V from that of the stack with no layer, for an unknown cause. So the zero of these shifts is unsure by about that much, and those from the blank were mostly more negative than the measured ones. This layer's mean shift is negative from the blank and positive from the stack with no layer, so the calculation doesn't show which way it moves a threshold.", "threshold_shift_of_all_cells_V": {"mean": -0.088, "standard_error": 0.078, "cells": 126, "mean_from_the_stack_with_no_layer": 0.186}, "r2SCAN": {"vacuum_step_hafnia_less_silica_eV": -2.315, "slab_gap_eV": 2.403, "highest_filled_state_shares": {"Si": 0.03, "O": 0.9, "Hf": 0.0, "Lu": 0.07, "Nb": 0.0}, "lowest_empty_state_shares": {"Si": 0.0, "O": 0.31, "Hf": 0.05, "Lu": 0.01, "Nb": 0.63}, "threshold_shift_V": 0.173, "largest_force_left_eV_per_angstrom": 0.202, "dopants": {"Lu": {"effective_coordination_number": 4.86, "oxygen_bond_angstrom": 2.183, "share_of_its_oxygens_on_Si": 0.67, "share_of_its_oxygens_on_Hf": 0.33}, "Nb": {"effective_coordination_number": 5.01, "oxygen_bond_angstrom": 1.944, "share_of_its_oxygens_on_Si": 0.1, "share_of_its_oxygens_on_Hf": 0.7}}, "Si_O_Si_bridges": 39, "oxygens_on_one_Si": 18, "O_O_bonds": 0}, "structure_from_the_learned_potentials": {"cell_angstrom": [10.5, 10.5, 29.0], "elements": "Si Si O O O Si O Si Si O O Si O O Si O O O O O O Si O O Si Si Si Si O O O Si O O O O Si O Si O O O O O Si O O O Si O O Si O Si O O Si O O O Si O Si O O O O O Si O Si O Hf O Hf O O O O O O O O O Hf Hf Hf Hf O O O O O O O Hf Hf Hf O O O O O Hf Hf O O O O Hf O Hf O O O Hf O Hf Hf O Hf O O Hf O O O O Hf Hf Hf O Hf O O O O O Hf O Hf O O O O O Lu Lu Lu O O O O O O O Nb O O O O Lu O Nb Lu Lu", "tags": "1101001110111000010010110100001001100010000000110111110001011111001110111111111111212121212221121122212222212222121221221212122121211121211112221111111111111111111111", "positions_angstrom": [[7.293, 4.614, 12.489], [5.645, 7.471, 9.357], [6.332, 1.3, 5.062], [0.51, 3.671, 13.773], [5.314, 8.679, 8.269], [4.929, 1.329, 5.916], [4.916, 7.329, 15.469], [7.878, 2.843, 10.032], [1.305, 9.644, 10.636], [9.841, 3.925, 6.789], [6.426, 3.979, 13.704], [9.269, 8.013, 15.376], [0.347, 6.384, 11.676], [1.359, 10.039, 5.308], [8.41, 9.022, 7.256], [3.289, 8.158, 5.489], [5.456, 6.79, 6.285], [6.41, 2.225, 9.718], [3.045, 9.826, 7.501], [9.927, 9.384, 6.827], [4.435, 6.552, 9.869], [8.284, 3.799, 7.25], [0.768, 0.353, 9.658], [2.68, 2.242, 13.456], [10.483, 0.13, 5.954], [0.796, 6.641, 10.121], [7.74, 1.018, 5.836], [6.879, 6.454, 6.98], [4.402, 2.863, 5.996], [0.426, 1.409, 6.824], [6.745, 5.491, 11.296], [3.821, 6.833, 6.268], [3.861, 0.31, 5.225], [7.36, 10.47, 14.082], [8.657, 5.38, 12.953], [8.003, 7.577, 6.651], [0.567, 2.962, 7.215], [3.082, 6.84, 7.746], [0.241, 1.851, 10.002], [7.867, 2.301, 6.823], [8.279, 9.181, 8.848], [9.19, 0.723, 5.082], [6.716, 6.516, 8.599], [3.444, 5.372, 5.641], [4.472, 10.071, 8.275], [1.948, 3.514, 6.641], [9.964, 8.921, 14.23], [2.747, 10.025, 11.195], [2.856, 9.693, 5.871], [0.351, 9.672, 11.946], [7.171, 0.108, 10.886], [3.363, 5.787, 8.927], [6.379, 8.225, 10.552], [5.831, 0.961, 10.533], [8.104, 3.951, 8.842], [0.556, 2.949, 8.833], [3.469, 4.04, 6.591], [1.312, 8.193, 9.928], [7.447, 10.14, 6.618], [8.731, 8.453, 11.364], [4.875, 1.057, 16.488], [0.322, 1.012, 13.748], [1.056, 2.353, 13.102], [0.832, 2.301, 11.461], [3.98, 4.497, 8.096], [5.157, 0.792, 7.449], [2.019, 5.588, 9.767], [9.289, 8.915, 16.702], [0.498, 9.905, 13.514], [7.414, 4.981, 6.555], [7.729, 9.168, 10.395], [9.112, 1.803, 10.0], [7.47, 6.47, 19.671], [7.567, 9.977, 18.497], [7.516, 1.112, 19.784], [0.642, 7.771, 18.361], [2.311, 2.219, 20.23], [5.304, 9.935, 16.537], [9.349, 0.176, 20.046], [0.944, 10.212, 18.691], [2.341, 7.855, 20.242], [0.445, 2.557, 18.191], [2.339, 9.532, 23.93], [5.762, 0.071, 20.139], [2.337, 2.848, 22.404], [0.498, 1.366, 19.822], [5.837, 8.097, 22.41], [6.236, 9.173, 14.846], [4.088, 6.693, 21.924], [5.952, 2.613, 20.274], [9.339, 9.528, 23.934], [7.587, 9.215, 22.117], [2.337, 1.472, 23.877], [9.187, 7.835, 20.094], [2.518, 4.372, 16.332], [4.09, 0.182, 23.502], [2.106, 3.834, 18.085], [9.312, 3.887, 18.657], [2.338, 6.722, 23.879], [0.588, 9.215, 22.114], [0.59, 6.694, 21.923], [5.839, 7.827, 20.294], [0.587, 3.965, 22.111], [5.838, 2.848, 22.404], [7.589, 0.181, 23.503], [2.335, 4.28, 23.931], [7.586, 6.695, 21.924], [3.997, 3.331, 18.708], [4.086, 1.444, 21.92], [7.588, 5.432, 23.503], [0.59, 1.443, 21.918], [9.338, 2.848, 22.404], [0.401, 5.071, 18.205], [5.839, 4.276, 23.933], [5.446, 1.657, 15.068], [4.087, 5.432, 23.505], [7.589, 1.444, 21.92], [5.693, 9.166, 18.654], [0.588, 5.431, 23.502], [9.338, 6.718, 23.877], [9.528, 9.198, 18.616], [4.088, 3.966, 22.116], [2.405, 5.324, 19.629], [9.338, 8.098, 22.408], [5.727, 5.296, 19.611], [4.091, 9.218, 22.113], [9.338, 1.468, 23.873], [9.219, 5.344, 20.07], [2.339, 8.098, 22.407], [4.233, 1.523, 19.75], [0.589, 0.182, 23.5], [4.566, 9.171, 13.748], [4.072, 6.425, 19.888], [9.406, 2.676, 20.304], [5.837, 9.526, 23.938], [7.627, 7.73, 15.065], [9.338, 4.278, 23.931], [3.609, 10.216, 18.84], [6.009, 3.647, 18.278], [9.876, 6.55, 15.415], [0.545, 6.372, 19.771], [5.839, 1.466, 23.871], [7.588, 3.966, 22.114], [5.835, 6.717, 23.879], [4.075, 7.695, 18.345], [3.384, 1.654, 16.431], [0.212, 5.683, 13.67], [8.659, 6.455, 10.956], [6.843, 1.847, 13.388], [7.706, 5.064, 17.986], [7.799, 2.52, 18.296], [9.958, 6.357, 9.302], [2.32, 6.687, 14.138], [5.53, 1.527, 17.912], [4.666, 0.177, 9.763], [6.874, 7.5, 17.991], [3.216, 8.042, 14.835], [2.045, 9.556, 14.002], [2.454, 8.592, 16.523], [5.479, 4.344, 16.498], [5.282, 1.366, 12.017], [3.828, 3.341, 15.127], [7.823, 3.174, 11.68], [2.349, 8.803, 18.384], [3.526, 0.334, 12.83], [6.612, 6.167, 16.285]]}, "structure_after_r2SCAN": {"cell_angstrom": [10.5, 10.5, 29.0], "elements": "Si Si O O O Si O Si Si O O Si O O Si O O O O O O Si O O Si Si Si Si O O O Si O O O O Si O Si O O O O O Si O O O Si O O Si O Si O O Si O O O Si O Si O O O O O Si O Si O Hf O Hf O O O O O O O O O Hf Hf Hf Hf O O O O O O O Hf Hf Hf O O O O O Hf Hf O O O O Hf O Hf O O O Hf O Hf Hf O Hf O O Hf O O O O Hf Hf Hf O Hf O O O O O Hf O Hf O O O O O Lu Lu Lu O O O O O O O Nb O O O O Lu O Nb Lu Lu", "tags": "1101001110111000010010110100001001100010000000110111110001011111001110111111111111212121212221121122212222212222121221221212122121211121211112221111111111111111111111", "positions_angstrom": [[7.572, 4.422, 12.543], [5.641, 7.469, 9.346], [6.332, 1.3, 5.062], [1.2, 3.395, 13.673], [5.314, 8.679, 8.269], [4.929, 1.329, 5.916], [4.882, 7.066, 15.218], [7.876, 2.787, 9.957], [1.238, 9.451, 10.264], [9.841, 3.925, 6.789], [6.929, 3.937, 13.968], [9.185, 7.752, 14.938], [0.462, 6.493, 11.649], [1.359, 10.039, 5.308], [8.41, 9.022, 7.256], [3.289, 8.158, 5.489], [5.456, 6.79, 6.285], [6.394, 2.23, 9.603], [3.045, 9.826, 7.501], [9.927, 9.384, 6.827], [4.452, 6.524, 9.874], [8.284, 3.799, 7.25], [0.79, 0.305, 9.439], [2.75, 1.607, 12.957], [10.483, 0.13, 5.954], [0.725, 6.516, 10.027], [7.74, 1.018, 5.836], [6.879, 6.454, 6.98], [4.402, 2.863, 5.996], [0.426, 1.409, 6.824], [6.823, 5.489, 11.65], [3.821, 6.833, 6.268], [3.861, 0.31, 5.225], [7.23, 10.327, 14.103], [9.082, 4.954, 12.711], [8.003, 7.577, 6.651], [0.567, 2.962, 7.215], [3.082, 6.84, 7.746], [0.186, 1.75, 9.854], [7.867, 2.301, 6.823], [8.279, 9.181, 8.848], [9.19, 0.723, 5.082], [6.716, 6.516, 8.599], [3.444, 5.372, 5.641], [4.472, 10.071, 8.275], [1.948, 3.514, 6.641], [10.007, 8.748, 13.951], [2.776, 9.434, 10.64], [2.856, 9.693, 5.871], [0.446, 9.672, 11.666], [7.181, 0.104, 10.823], [3.371, 5.784, 8.918], [6.374, 8.211, 10.553], [5.88, 0.999, 10.48], [8.104, 3.951, 8.842], [0.556, 2.949, 8.833], [3.469, 4.04, 6.591], [0.916, 8.065, 9.513], [7.447, 10.14, 6.618], [8.726, 8.462, 11.374], [4.408, 0.726, 16.103], [0.33, 0.807, 13.612], [1.177, 2.0, 12.854], [0.673, 2.202, 11.333], [3.98, 4.497, 8.096], [5.157, 0.792, 7.449], [2.021, 5.552, 9.733], [8.863, 8.657, 16.236], [0.561, 9.718, 13.252], [7.414, 4.981, 6.555], [7.731, 9.15, 10.384], [9.062, 1.704, 9.828], [6.99, 6.129, 19.206], [7.08, 9.687, 18.001], [7.013, 0.774, 19.329], [0.167, 7.432, 17.901], [1.806, 1.871, 19.782], [4.852, 9.612, 16.135], [8.839, -0.183, 19.598], [0.444, 9.856, 18.259], [1.858, 7.511, 19.809], [-0.07, 2.208, 17.78], [1.847, 9.155, 23.494], [5.288, -0.303, 19.702], [1.844, 2.471, 21.969], [-0.009, 0.995, 19.375], [5.344, 7.72, 21.975], [6.238, 8.84, 14.685], [3.595, 6.317, 21.489], [5.47, 2.254, 19.854], [8.846, 9.151, 23.499], [7.094, 8.839, 21.682], [1.844, 1.095, 23.441], [8.736, 7.483, 19.678], [2.074, 4.122, 16.118], [3.597, -0.194, 23.066], [1.605, 3.494, 17.803], [8.817, 3.532, 18.24], [1.845, 6.346, 23.444], [0.095, 8.838, 21.679], [0.098, 6.318, 21.488], [5.362, 7.457, 19.863], [0.095, 3.589, 21.676], [5.345, 2.472, 21.969], [7.096, -0.196, 23.067], [1.842, 3.904, 23.496], [7.093, 6.319, 21.488], [3.523, 3.004, 18.334], [3.594, 1.068, 21.485], [7.095, 5.055, 23.068], [0.097, 1.067, 21.483], [8.845, 2.471, 21.969], [-0.097, 4.733, 17.818], [5.346, 3.9, 23.498], [5.075, 1.479, 14.821], [3.594, 5.055, 23.07], [7.096, 1.067, 21.484], [5.246, 8.79, 18.224], [0.096, 5.054, 23.067], [8.845, 6.342, 23.442], [9.022, 8.849, 18.176], [3.595, 3.589, 21.681], [1.899, 4.982, 19.286], [8.845, 7.721, 21.973], [5.259, 4.952, 19.161], [3.598, 8.841, 21.678], [8.845, 1.091, 23.438], [8.706, 4.987, 19.644], [1.846, 7.722, 21.972], [3.747, 1.164, 19.324], [0.096, -0.194, 23.065], [4.682, 8.852, 13.433], [3.592, 6.059, 19.452], [8.896, 2.308, 19.877], [5.344, 9.149, 23.503], [7.597, 7.34, 14.506], [8.846, 3.902, 23.496], [3.111, 9.871, 18.434], [5.5, 3.326, 17.824], [9.972, 6.386, 15.074], [0.034, 6.048, 19.336], [5.346, 1.089, 23.436], [7.096, 3.589, 21.679], [5.342, 6.34, 23.444], [3.61, 7.334, 17.938], [2.894, 1.267, 16.041], [0.504, 5.438, 13.506], [8.681, 6.425, 11.042], [6.709, 1.709, 13.494], [7.244, 4.715, 17.499], [7.295, 2.192, 17.853], [9.86, 5.99, 9.384], [2.511, 6.408, 13.859], [5.03, 1.198, 17.54], [4.654, 0.208, 9.788], [6.55, 7.214, 17.568], [3.242, 7.842, 14.564], [2.136, 9.307, 13.608], [2.144, 8.311, 16.106], [4.972, 4.037, 16.054], [5.311, 1.349, 11.955], [3.198, 2.993, 14.797], [7.742, 3.016, 11.623], [1.877, 8.462, 17.948], [3.68, -0.17, 12.217], [6.426, 5.569, 15.602]]}, "run_times": ["melt and quench of 2 cells with the learned potential PET-MAD, 64 runs (166 atoms): 3,004 to 6,030 s each on 4 vCPUs (AMD EPYC).", "r²SCAN relaxation, 127 runs (166 atoms): 113 to 1,209 s each on 16 vCPUs (AMD EPYC, Intel Xeon).", "HSE06 single point, 4 runs (166 atoms): 428 to 587 s each on 16 vCPUs (AMD EPYC)."]}